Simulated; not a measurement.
{"material": "amorphous La₀.₈Be₀.₂O₁.₀₂N₀.₂₅ on monolayer WS₂", "family": "amorphous insulators on monolayer channels", "design": {"channel": "WS2", "host": "La", "guest": "Be", "share": 0.2, "nitrogen": 0.2}, "what": "one periodic stack of amorphous La₀.₈Be₀.₂O₁.₀₂N₀.₂₅ and monolayer WS₂, with two interfaces", "formula": "Be10La39W12H8N13O53S24", "method": "A stack is periodic, with one perfect trigonal prismatic sheet of 12 formula units between the two faces of a film of the insulator. The film was melted and quenched alone by the learned potential PET-MAD, with every mass set to 25 u, and four hydrogens on each face, which extra anions balance (two H₂O in an oxide). Restraints kept it within 21 Å, the anions apart, and each hydrogen on an anion near its face. That potential, with D3's dispersion, laid the sheet on the film and set the stack's height. Then r²SCAN+rVV10 relaxed its atoms for up to about eight steps at Γ, and r²SCAN at one other k-point lined up the sheet and the film's middle by the potentials at their atoms. The insulator's edges are medians over 6 cells of the glass alone, which PET-MAD quenched and r²SCAN relaxed. They are from PBE0 with 1/ε∞ of exact exchange, in one snapshot of PET-MAD's zero-point and 300 K vibrations. The sheet is cut from the 2H crystal, as r²SCAN+rVV10 relaxes that. Its edges are the free sheet's in HSE06, each moved as spin–orbit coupling moves r²SCAN's. The code is our DFT code, but for the crystal, the spin–orbit shifts and the glass's ε∞, which are VASP's.", "check_against_measurements": {"summary": "This method failed its check, against 20 barriers for holes by photoemission on MoS₂ and WS₂ of one or more layers. A change of insulator was 1.31 eV off (root mean square), where 0.5 was allowed and predicting no change gives 1.28. The values were 1.0 eV off, and the worst, one each of TiO₂ and ZnO, 2.5 eV. Three changes of channel on silica were 0.95 eV off, against 0.57. Six conduction edges by internal photoemission were from 0.4 eV too low to 1.4 eV too high. These figures are from before hydrogen was tethered to the anions in the melt. The channel's gap, which the barrier for electrons subtracts, is unchecked, as are the density, the permittivity and the bonds.", "properties": {}}, "caveats": ["The barriers rest on the dipoles of the film's faces, which the potential and the assumed amount of hydrogen set, and the standard errors leave that out. The potential feels no long-range field, and nothing keeps a film unpolarised. So a stack's barriers are for the film's middle, between faces whose own can differ by 2 eV. An insulator that is grown on a sheet may meet it quite differently, and its screening of the sheet's gap isn't included.", "A stack has a gap if r²SCAN gives it over 0.3 eV at its one k-point. The others are averaged in, and the mean is unsound if they are the majority.", "By our own rule, a cell is partly crystallised if its cations' strongest Bragg peak is over half a perfect crystal's. Glassy ones have 0.15 to 0.4 of it, and some lie between.", "The hybrid's gaps of these glasses can miss those of real films by about 2 eV either way. Silica's is 9.9 eV against a measured 8.9 (Afanas'ev and Stesmans, 2000).", "The quick quench leaves defects in some films, such as molecules of water, or silicon with under four anions."], "this_stack": {"electron_barrier_ev": null, "hole_barrier_ev": null, "r2scan_gap_at_one_k_point_ev": 0.037}, "mean_of_all_stacks": {"electron_barrier_ev": null, "hole_barrier_ev": null, "percent_with_a_gap": 6.25}, "partly_crystallised": false, "strongest_bragg_peak_of_the_cations": 0.203, "closest_pair_across_without_hydrogen": {"atoms": "S–O", "angstrom": 2.59}, "hydrogens_on_no_anion": 0, "oxygens_with_two_or_more_hydrogens": 0, "quench_ps": 15.3, "structure_from_learned_potential": {"lattice_angstrom": [[10.97, 0.0, 0.0], [-5.485, 9.5, 0.0], [0.0, 0.0, 25.62]], "sites_fractional": [["W", 0.1373, 0.6519, 0.0464], ["S", 0.8034, 0.319, 0.9851], ["S", 0.805, 0.3188, 0.1063], ["W", 0.3047, 0.9861, 0.0471], ["S", 0.9706, 0.6532, 0.9856], ["S", 0.9702, 0.6528, 0.1078], ["W", 0.137, 0.1514, 0.0467], ["S", 0.8046, 0.8188, 0.9853], ["S", 0.8045, 0.821, 0.1068], ["W", 0.304, 0.4869, 0.0467], ["S", 0.9726, 0.1527, 0.9842], ["S", 0.97, 0.1538, 0.1058], ["W", 0.4705, 0.8188, 0.0457], ["S", 0.1387, 0.4863, 0.9843], ["S", 0.1372, 0.4854, 0.1075], ["W", 0.4694, 0.315, 0.0482], ["S", 0.1389, 0.9865, 0.9854], ["S", 0.1374, 0.9862, 0.1083], ["W", 0.637, 0.6539, 0.0465], ["S", 0.3059, 0.3185, 0.9876], ["S", 0.3028, 0.3198, 0.1082], ["W", 0.8043, 0.9864, 0.0454], ["S", 0.4709, 0.652, 0.985], ["S", 0.4707, 0.6534, 0.1071], ["W", 0.6369, 0.1515, 0.0465], ["S", 0.3032, 0.8195, 0.9851], ["S", 0.3044, 0.818, 0.1075], ["W", 0.8054, 0.4856, 0.0465], ["S", 0.4705, 0.1519, 0.9861], ["S", 0.4721, 0.1509, 0.1088], ["W", 0.9719, 0.8203, 0.0466], ["S", 0.6336, 0.4814, 0.9878], ["S", 0.6377, 0.4868, 0.106], ["W", 0.9718, 0.32, 0.0453], ["S", 0.6375, 0.9861, 0.9844], ["S", 0.6378, 0.9846, 0.1071], ["N", 0.2023, 0.732, 0.5151], ["O", 0.9324, 0.5778, 0.259], ["La", 0.6401, 0.0445, 0.8021], ["O", 0.3865, 0.9744, 0.6495], ["O", 0.677, 0.3129, 0.3469], ["O", 0.8662, 0.338, 0.7808], ["O", 0.0436, 0.6026, 0.6586], ["O", 0.661, 0.2173, 0.8692], ["La", 0.0929, 0.8272, 0.2644], ["O", 0.5687, 0.6143, 0.531], ["O", 0.0625, 0.9844, 0.4153], ["O", 0.967, 0.5346, 0.8664], ["O", 0.1965, 0.2811, 0.8724], ["La", 0.1534, 0.5615, 0.5902], ["Be", 0.4872, 0.1487, 0.8515], ["N", 0.3412, 0.515, 0.4471], ["N", 0.9798, 0.0909, 0.226], ["O", 0.2951, 0.4719, 0.6858], ["La", 0.8658, 0.8366, 0.5946], ["O", 0.6912, 0.2339, 0.6297], ["O", 0.8664, 0.7183, 0.7939], ["La", 0.2871, 0.1947, 0.7945], ["La", 0.0282, 0.3491, 0.8402], ["La", 0.1073, 0.4744, 0.4594], ["La", 0.7155, 0.8642, 0.2381], ["O", 0.6202, 0.9964, 0.2777], ["Be", 0.9345, 0.4452, 0.2444], ["O", 0.3301, 0.9439, 0.2725], ["La", 0.7906, 0.2009, 0.3144], ["O", 0.7803, 0.3252, 0.2265], ["O", 0.4097, 0.9786, 0.8524], ["Be", 0.5748, 0.9856, 0.4287], ["Be", 0.7481, 0.7155, 0.3219], ["O", 0.2494, 0.1243, 0.704], ["Be", 0.9932, 0.0253, 0.2915], ["O", 0.1437, 0.3072, 0.7686], ["La", 0.5629, 0.2208, 0.4287], ["La", 0.7933, 0.1411, 0.5207], ["O", 0.6254, 0.6598, 0.2021], ["Be", 0.0985, 0.4221, 0.3228], ["La", 0.502, 0.2185, 0.6839], ["La", 0.7345, 0.6518, 0.7174], ["O", 0.2584, 0.5914, 0.8329], ["La", 0.718, 0.426, 0.8122], ["O", 0.581, 0.7382, 0.6902], ["O", 0.3077, 0.1146, 0.489], ["O", 0.1161, 0.9921, 0.5867], ["O", 0.7607, 0.6899, 0.3898], ["La", 0.452, 0.465, 0.8804], ["O", 0.5554, 0.8335, 0.4155], ["O", 0.8322, 0.8906, 0.4942], ["La", 0.2178, 0.7656, 0.852], ["N", 0.7396, 0.1238, 0.4158], ["O", 0.6756, 0.5514, 0.3094], ["O", 0.9386, 0.1003, 0.332], ["La", 0.8185, 0.8605, 0.8534], ["N", 0.0055, 0.2178, 0.459], ["O", 0.4145, 0.7336, 0.5932], ["La", 0.1595, 0.2274, 0.3783], ["La", 0.3503, 0.9823, 0.5512], ["O", 0.6207, 0.7596, 0.3206], ["N", 0.9927, 0.381, 0.375], ["N", 0.5425, 0.0103, 0.4996], ["La", 0.5934, 0.9409, 0.6454], ["La", 0.4782, 0.5634, 0.6197], ["O", 0.8637, 0.0885, 0.8262], ["La", 0.4135, 0.6156, 0.7629], ["O", 0.7838, 0.9961, 0.5931], ["La", 0.0661, 0.0598, 0.4976], ["La", 0.2068, 0.2173, 0.6254], ["O", 0.4055, 0.2928, 0.3842], ["O", 0.7218, 0.6133, 0.6274], ["N", 0.2536, 0.43, 0.3202], ["La", 0.1959, 0.8744, 0.4189], ["O", 0.243, 0.4006, 0.5651], ["La", 0.3982, 0.3791, 0.504], ["O", 0.9364, 0.8705, 0.6868], ["O", 0.6202, 0.8138, 0.8128], ["N", 0.8945, 0.8443, 0.2927], ["La", 0.7676, 0.6532, 0.4761], ["O", 0.1451, 0.8161, 0.7719], ["La", 0.8751, 0.353, 0.6922], ["O", 0.1708, 0.1051, 0.2966], ["La", 0.7317, 0.4324, 0.5786], ["O", 0.708, 0.6017, 0.8816], ["O", 0.0264, 0.391, 0.2667], ["O", 0.6342, 0.4037, 0.4941], ["Be", 0.0201, 0.837, 0.7869], ["N", 0.4525, 0.3196, 0.609], ["O", 0.7333, 0.0723, 0.7177], ["Be", 0.9037, 0.2363, 0.4142], ["O", 0.0368, 0.2606, 0.6763], ["La", 0.6793, 0.5016, 0.2258], ["La", 0.421, 0.1647, 0.3054], ["O", 0.1234, 0.7449, 0.3441], ["La", 0.4308, 0.8414, 0.3251], ["O", 0.9353, 0.3985, 0.5417], ["O", 0.0437, 0.9822, 0.8041], ["O", 0.9789, 0.6338, 0.4477], ["O", 0.7164, 0.4305, 0.7177], ["La", 0.8017, 0.9273, 0.3941], ["La", 0.8815, 0.5539, 0.3556], ["N", 0.4946, 0.4746, 0.7914], ["La", 0.2203, 0.3189, 0.2411], ["N", 0.4329, 0.3071, 0.2323], ["La", 0.9431, 0.0679, 0.7359], ["O", 0.5177, 0.1882, 0.7839], ["Be", 0.1641, 0.3582, 0.7118], ["O", 0.4395, 0.2555, 0.8705], ["La", 0.1529, 0.8567, 0.6821], ["Be", 0.0346, 0.6777, 0.5066], ["La", 0.4771, 0.5399, 0.3652], ["O", 0.9227, 0.6788, 0.5444], ["La", 0.4615, 0.7445, 0.4981], ["N", 0.4342, 0.9966, 0.3878], ["H", 0.4183, 0.2455, 0.2002], ["H", 0.7634, 0.2587, 0.1992], ["H", 0.9338, 0.1476, 0.2146], ["H", 0.9951, 0.0509, 0.1923], ["H", 0.7492, 0.5945, 0.9138], ["H", 0.6732, 0.2166, 0.9064], ["H", 0.9431, 0.5342, 0.9027], ["H", 0.1773, 0.2203, 0.9021]]}, "structure_after_r2scan": {"lattice_angstrom": [[10.97, 0.0, 0.0], [-5.485, 9.5, 0.0], [0.0, 0.0, 25.62]], "sites_fractional": [["W", 0.0641, 0.6667, 0.0486], ["S", 0.7315, 0.3388, 0.9884], ["S", 0.7274, 0.3332, 0.1082], ["W", 0.2323, 0.0021, 0.0474], ["S", 0.8973, 0.6693, 0.9886], ["S", 0.8991, 0.6712, 0.1099], ["W", 0.0599, 0.169, 0.0484], ["S", 0.7299, 0.8348, 0.9851], ["S", 0.73, 0.8408, 0.1091], ["W", 0.2276, 0.501, 0.0497], ["S", 0.8979, 0.1711, 0.9854], ["S", 0.892, 0.1667, 0.109], ["W", 0.3956, 0.8345, 0.0477], ["S", 0.0666, 0.5028, 0.987], ["S", 0.0631, 0.5022, 0.1114], ["W", 0.3942, 0.3302, 0.0492], ["S", 0.0613, 0.0015, 0.987], ["S", 0.0634, 0.0007, 0.1083], ["W", 0.5671, 0.6728, 0.049], ["S", 0.23, 0.3364, 0.9889], ["S", 0.2286, 0.3334, 0.1105], ["W", 0.7298, 0.0022, 0.0457], ["S", 0.395, 0.6661, 0.9874], ["S", 0.3976, 0.67, 0.11], ["W", 0.5589, 0.1673, 0.0472], ["S", 0.2286, 0.8325, 0.9862], ["S", 0.2304, 0.8351, 0.1094], ["W", 0.7291, 0.5044, 0.0498], ["S", 0.3948, 0.1682, 0.9859], ["S", 0.3954, 0.1652, 0.1098], ["W", 0.8923, 0.8347, 0.0487], ["S", 0.5608, 0.5001, 0.9899], ["S", 0.5599, 0.5013, 0.1102], ["W", 0.9012, 0.3377, 0.0484], ["S", 0.5609, 0.0014, 0.9856], ["S", 0.564, 0.0025, 0.1079], ["N", 0.2259, 0.7285, 0.5139], ["O", 0.97, 0.5879, 0.254], ["La", 0.6593, 0.0413, 0.8025], ["O", 0.3998, 0.962, 0.6505], ["O", 0.7098, 0.3129, 0.3444], ["O", 0.8704, 0.3187, 0.7824], ["O", 0.0573, 0.5878, 0.6593], ["O", 0.6714, 0.2059, 0.871], ["La", 0.1251, 0.8371, 0.2667], ["O", 0.5951, 0.6094, 0.5321], ["O", 0.0887, 0.9803, 0.4158], ["O", 0.9827, 0.5315, 0.8659], ["O", 0.2026, 0.2616, 0.8717], ["La", 0.1738, 0.5523, 0.5917], ["Be", 0.4993, 0.1419, 0.8522], ["N", 0.3601, 0.5032, 0.4476], ["N", 0.0006, 0.0965, 0.2263], ["O", 0.3055, 0.4658, 0.6838], ["La", 0.8805, 0.8251, 0.5923], ["O", 0.7051, 0.2188, 0.6298], ["O", 0.8763, 0.703, 0.7951], ["La", 0.298, 0.1776, 0.7946], ["La", 0.04, 0.3363, 0.8384], ["La", 0.1323, 0.4705, 0.4603], ["La", 0.7525, 0.8688, 0.2391], ["O", 0.6541, 0.0002, 0.2765], ["Be", 0.9786, 0.4575, 0.2413], ["O", 0.3645, 0.9551, 0.2716], ["La", 0.8285, 0.2078, 0.3094], ["O", 0.8318, 0.3359, 0.2184], ["O", 0.4121, 0.9736, 0.8551], ["Be", 0.5976, 0.9769, 0.4278], ["Be", 0.7765, 0.7124, 0.3204], ["O", 0.2593, 0.1129, 0.7042], ["Be", 0.0255, 0.0331, 0.2931], ["O", 0.1547, 0.2973, 0.767], ["La", 0.5915, 0.2182, 0.428], ["La", 0.8149, 0.1359, 0.5234], ["O", 0.7129, 0.6875, 0.1885], ["Be", 0.1332, 0.428, 0.3247], ["La", 0.5153, 0.207, 0.6831], ["La", 0.7494, 0.6419, 0.7165], ["O", 0.279, 0.574, 0.836], ["La", 0.7247, 0.415, 0.8132], ["O", 0.5966, 0.7287, 0.6899], ["O", 0.3296, 0.1075, 0.4886], ["O", 0.1338, 0.9774, 0.5868], ["O", 0.7864, 0.6842, 0.3865], ["La", 0.4511, 0.4626, 0.8755], ["O", 0.581, 0.8252, 0.4142], ["O", 0.8546, 0.8816, 0.4937], ["La", 0.233, 0.754, 0.85], ["N", 0.7616, 0.1178, 0.4126], ["O", 0.7118, 0.554, 0.3026], ["O", 0.9736, 0.1094, 0.3329], ["La", 0.8259, 0.845, 0.8524], ["N", 0.0114, 0.2034, 0.4584], ["O", 0.4376, 0.7286, 0.5931], ["La", 0.1926, 0.2303, 0.3809], ["La", 0.3723, 0.9752, 0.5507], ["O", 0.6459, 0.7538, 0.3164], ["N", 0.0216, 0.3822, 0.3755], ["N", 0.5675, 0.0029, 0.4986], ["La", 0.6089, 0.9333, 0.6451], ["La", 0.496, 0.5543, 0.6192], ["O", 0.8777, 0.0769, 0.8276], ["La", 0.4248, 0.6104, 0.7597], ["O", 0.8025, 0.9882, 0.5934], ["La", 0.0883, 0.0542, 0.4971], ["La", 0.2198, 0.206, 0.6239], ["O", 0.4401, 0.2964, 0.385], ["O", 0.7418, 0.6042, 0.6278], ["N", 0.287, 0.4329, 0.3214], ["La", 0.227, 0.8715, 0.4201], ["O", 0.2598, 0.392, 0.5642], ["La", 0.4242, 0.3712, 0.5046], ["O", 0.9506, 0.8602, 0.6873], ["O", 0.6288, 0.8048, 0.8135], ["N", 0.9243, 0.8538, 0.2946], ["La", 0.7908, 0.6449, 0.4737], ["O", 0.1548, 0.7985, 0.7712], ["La", 0.8882, 0.3412, 0.693], ["O", 0.202, 0.1115, 0.2957], ["La", 0.7575, 0.4275, 0.5794], ["O", 0.7084, 0.5866, 0.8852], ["O", 0.0645, 0.4035, 0.2683], ["O", 0.6599, 0.3958, 0.4952], ["Be", 0.031, 0.8206, 0.7875], ["N", 0.4647, 0.3072, 0.6091], ["O", 0.7486, 0.0611, 0.7189], ["Be", 0.9263, 0.2374, 0.4117], ["O", 0.0502, 0.2495, 0.6749], ["La", 0.721, 0.504, 0.2201], ["La", 0.4599, 0.1773, 0.3038], ["O", 0.1588, 0.7458, 0.3436], ["La", 0.4598, 0.8435, 0.323], ["O", 0.956, 0.3916, 0.546], ["O", 0.0568, 0.9664, 0.805], ["O", 0.0036, 0.6314, 0.4462], ["O", 0.728, 0.4188, 0.7184], ["La", 0.8329, 0.9273, 0.3926], ["La", 0.9133, 0.5536, 0.3538], ["N", 0.5027, 0.4673, 0.7898], ["La", 0.2497, 0.3202, 0.2438], ["N", 0.4688, 0.3173, 0.2291], ["La", 0.959, 0.0559, 0.7348], ["O", 0.5281, 0.1765, 0.7849], ["Be", 0.1766, 0.3483, 0.7101], ["O", 0.4586, 0.2571, 0.8704], ["La", 0.1647, 0.8465, 0.6807], ["Be", 0.0576, 0.6731, 0.5052], ["La", 0.5051, 0.545, 0.3671], ["O", 0.9429, 0.6692, 0.5429], ["La", 0.4886, 0.7397, 0.4983], ["N", 0.4648, 0.9934, 0.3877], ["H", 0.4397, 0.2412, 0.2004], ["H", 0.8222, 0.2655, 0.1938], ["H", 0.9668, 0.1637, 0.2144], ["H", 0.0202, 0.0578, 0.1931], ["H", 0.7526, 0.5766, 0.9163], ["H", 0.6778, 0.218, 0.9082], ["H", 0.9528, 0.5294, 0.9014], ["H", 0.1856, 0.1936, 0.8986]]}, "definitions": "The barrier for holes is the channel's valence edge less the insulator's, and that for electrons is the insulator's conduction edge less the channel's. By our own rule, the glass's valence edge passes over one filled level for every 20 anions, which in oxides usually puts it 0.2 to 0.7 eV under the highest, and with nitrogen can put it further. Its conduction edge passes over up to as many empty levels that are spread over fewer than ten atoms.", "notes_on_the_results": {"why_null": "Most of this design's stacks have no gap, so charge can cross their interfaces and pin the line-up. The mean barriers are left null, as are those of each stack with no gap."}, "run_times": ["r²SCAN and HSE06 on the channel in our DFT code, 2 runs (3 to 12 atoms): 22 to 28 s each on 16 vCPUs (AMD EPYC, Intel Xeon).", "melt, quench and vibrations of the glass with PET-MAD, 6 runs (100 atoms): 1,671 to 2,107 s each on 4 vCPUs (AMD EPYC).", "r²SCAN relaxation of the glass in our DFT code, 6 runs (100 atoms): 109 to 633 s each on 16 vCPUs (AMD EPYC).", "levels of the glass in our DFT code, once with HSE06 and twice with dielectric-dependent PBE0, 6 runs (100 atoms): 277 to 577 s each on 16 vCPUs (AMD EPYC).", "melt and quench of the film with PET-MAD, 16 runs (123 atoms): 926 to 7,064 s each on 4 vCPUs (AMD EPYC, Intel Xeon).", "relaxation of the sheet on the film with PET-MAD and D3, 16 runs (159 atoms): 321 to 2,666 s each on 4 vCPUs (AMD EPYC, Intel Xeon).", "r²SCAN+rVV10 relaxation of the stack in our DFT code, 16 runs (159 atoms): 98 to 328 s each on 16 vCPUs (AMD EPYC, Intel Xeon)."]}